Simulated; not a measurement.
{"formula": "AgCuZnSnTe4", "space_group": "I-4", "property": "point defect", "of": {"defect": "Mg on Cu's site"}, "method": {"name": "r²SCAN+rVV10 supercell at one k-point, searched from several starting structures in PBEsol, corrected for its size, and set against HSE06's band edges", "program": "VASP 6.6.1, with our DFT code for the band edges and the permittivity, and pydefect 0.10.1 for the correction", "known_error": "Twenty donors' levels were 0.15 eV from measured ones on average, but the seven deeper than 0.1 eV were 0.4 off and the worst 1.4; formation energies were 0.5 eV off for Schottky and Frenkel pairs, nearly all in halides, and a like calculation of neutral oxygen vacancies was 0.8 eV off; those tests had no host whose gap r²SCAN closes."}, "notes": ["Charges from +1 to −1 were calculated, in a supercell of 48 atoms whose images lie 11.6 Å apart. There, at one mean-value k-point, away from Γ, VASP relaxed ten defect structures with PBEsol, and then, with r²SCAN+rVV10, the best at each charge that the defect held. A relaxation stops, often at its first step in the second functional, once it is predicted to gain under 4 meV more in the first or 8 meV in the second, and that gain is counted. One that runs out of steps may have up to 50 meV left. The size correction (after Kumagai and Oba) uses a static permittivity of 10.8 to 11.4 by axis, from our DFT code's perturbation theory with r²SCAN. That functional gives this crystal next to no gap, so the permittivity is a rough one, from a coarse k-mesh that avoids the points of high symmetry, and with the response to a field in HSE06.", "The remaining notes are on the crystal's structure and ground state.", "r²SCAN+rVV10 puts Cu's and Ag's filled d levels too high, so such a compound's gap is typically 0.6 to 1.1 eV too narrow, and can close."], "caution": "Some of these results are doubtful; see the notes after them.", "structure": {"cell": {"a": 6.198, "c": 12.423}, "sites": [["Ag", "2a", 0, 0, 0], ["Cu", "2b", 0, 0, 0.5], ["Zn", "2c", 0, 0.5, 0.25], ["Sn", "2d", 0, 0.5, 0.75], ["Te", "8g", 0.2263, 0.2468, 0.3807]], "relaxed_in": "r²SCAN+rVV10", "starting_structure": "a calculated one from the Open Quantum Materials Database"}, "values": {"host_band_gap_eV": 0.44, "stable_charges": [1, 0], "transition_levels": [{"charges": "+1/0", "above_valence_band_eV": 0.43, "below_conduction_band_eV": 0.01, "kind": "shallow donor"}], "formation_energy_with_fermi_level_at_valence_band_top_eV": {"+1": 0.38, "0": 0.81}, "formation_energy_with_fermi_level_in_mid_gap_eV": 0.6, "growth_for_these_energies": {"favours_the_defect": "most", "chemical_potentials_from_elements_at_0_K_eV": {"Mg": -2.15, "Cu": -0.16}, "in_equilibrium_with": ["the phases into which the crystal would decompose, in its place", "elemental Te", "solid Ag₂Te from the Materials Project", "solid AgSnTe₂ (structure by analogy)", "solid Cu₅Sn₂Te₇ from the Materials Project", "solid MgTe₂ from the Materials Project"]}}, "ground_state": {"method": "r²SCAN+rVV10", "program": "our DFT code", "energy_above_hull_meV_per_atom": 26, "magnetic_order": "none"}, "notes_on_the_results": {"notes": ["Aligned by the mean electrostatic potential, HSE06's valence-band top lies 0.34 eV below r²SCAN+rVV10's, and its conduction-band bottom 0.12 eV above r²SCAN+rVV10's, whose bands overlap by 0.03 eV with the supercell's settings. Since its bands meet or nearly do, r²SCAN+rVV10's edges needn't be the same states as HSE06's, so whatever rests on them is rough. Spin–orbit coupling is left out, and may narrow that gap by up to a few tenths of an eV. Unless it is said below, a deep level stays put while those edges move, so its depth changes by that edge's shift.", "The level (+1/0) is shallow: no deeper state of its electron was found by a search that began in PBEsol, and a hydrogen-like model with a calculated band mass of 0.088 free-electron masses binds it by under 0.01 eV.", "At a charge of +1, it has 4 Te at 2.74 Å, where Cu had 4 Te at 2.55 Å.", "These energies put the crystal 26 meV per atom above its competing phases of other formulas, which is within the functional's error, so it is taken as level with them, which narrows the chemical potentials' range or fixes them.", "At a charge of −1 the extra electrons spread widely from each of the search's usual starting structures that settled in PBEsol, whose conduction band lies too low. So four distorted starting structures were relaxed again at a k-point where that band lies 0.23 eV higher. None gave a settled structure with those electrons localised in the gap. A DX centre isn't ruled out.", "With so narrow a gap in r²SCAN the bands are far from parabolic, so the band mass is rough, and so is a shallow level's depth. Only the nearest neighbours are listed, so longer bonds may be left out."]}, "run_times": {"this_property": ["Our DFT code, r²SCAN single point, 2 runs (8 atoms): 9 s (36 k-points) and 49 s (432 k-points) on 4 vCPUs (Intel Xeon).", "Our DFT code, r²SCAN single point with band energies, 3 runs (8 atoms): from 30 s (75 k-points, bands at 4 k-points) to 54 s (200 k-points, bands at 143 k-points) on 4 vCPUs, summing to 1.9 min.", "Our DFT code, r²SCAN single point with band energies (8 atoms, 200 k-points, bands at 476 k-points): 4 s on one H100 GPU.", "Our DFT code, HSE06 single point with band energies, 2 runs (8 atoms, 75 k-points): 65 s (bands at 3 k-points) and 1.9 min (bands at 2 k-points) on 16 vCPUs (AMD EPYC).", "Our DFT code, HSE06 single point (8 atoms, 75 k-points): 60 s on 16 vCPUs (Intel Xeon 6975P-C).", "Our DFT code, r²SCAN DFPT permittivity and Born charges with their ground state, stopped by an error (8 atoms, 32 k-points): 11 s on 16 vCPUs (AMD EPYC).", "Our DFT code, HSE06 DFPT permittivity and Born charges with their ground state (8 atoms, 32 k-points): 26 min on 16 vCPUs (Intel Xeon 6975P-C).", "Our DFT code, r²SCAN DFPT Γ-point phonons with their ground state (8 atoms, 32 k-points): 63 min on 4 vCPUs (Intel Xeon 6975P-C).", "pydefect, finite-size charge corrections, 9 runs: 2 to 3 s each on 4 vCPUs (AMD EPYC), summing to 22 s.", "Its runs, timed or not, include those on the perfect crystal, and any on an element, but not those behind its hull of competing phases."]}}